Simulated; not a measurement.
{"formula": "Na2LaBr4", "space_group": "Imma", "property": "relaxed structure and formation energy", "method": {"name": "r²SCAN+rVV10", "program": "dft", "known_error": "On compounds with a large volume per atom in our tests, it missed measured formation enthalpies by 0.06 eV per atom and volumes by 1.7% on average. Its competing phases and elements may have used any of our builds. Put on one zero, their energies agreed within 0.13 meV per atom in nine of ten, but about one magnetic run in fifty ended in another state."}, "notes": ["A learned potential took the relaxation's first steps, and DFT finished it. No distortion of lower symmetry was looked for, except any that an order of spins or orbitals brings, so the crystal may be unstable against one.", "The hull is built from a list of measured and predicted phases of these elements, in the same method. Most of those were relaxed by a learned potential and then loosely by DFT, which in a few left the potential's cell as it was.", "The states at the Fermi level are averaged over about 0.1 eV.", "A label such as Na1 counts that element's sites, in the structure's order.", "The formation energy is relative to bcc Na, double hcp La and solid Br₂.", "Our list of phases has no other structure of this formula, so none was compared."], "structure": {"cell": {"a": 7.717, "b": 8.892, "c": 13.166}, "sites": [["Na", "4a", 0, 0, 0], ["Na", "4e", 0, 0.25, 0.6305], ["La", "4c", 0.25, 0.25, 0.25], ["Br", "8h", 0, 0.0186, 0.7761], ["Br", "8i", 0.2469, 0.25, 0.0217]], "relaxed_in": "r²SCAN+rVV10", "before_relaxation": {"source": "a calculated one from the Alexandria database", "space_group": "Imma", "cell": {"a": 7.784, "b": 9.118, "c": 13.368}, "sites": [["Na", "4a", 0, 0, 0], ["Na", "4e", 0, 0.25, 0.6288], ["La", "4c", 0.25, 0.25, 0.25], ["Br", "8h", 0, 0.0115, 0.7709], ["Br", "8i", 0.2457, 0.25, 0.0241]]}}, "values": {"formation_energy_eV_per_atom": -1.817, "energy_above_hull_meV_per_atom": 102, "cohesive_energy_eV_per_atom": 3.59, "band_gap_eV": 0.0, "states_at_fermi_level_per_eV_per_atom": 0.29, "unenhanced_sommerfeld_coefficient_mJ_per_K2_per_mol_of_atoms": 0.69, "density_g_per_cm3": 3.71, "volume_Å3_per_atom": 32.26, "magnetic_order": "none", "dimensions_of_bonding": 3, "is_polar": false, "nearest_neighbours_Å": {"Na–Br": 2.8, "La–Br": 3.01}, "neighbours": {"Na1": "6 Br (4 at 2.94 and 2 at 2.95 Å) [NaBr₆ octahedron, angles 81 to 99°]", "Na2": "4 Br (2 at 2.80 and 2 at 2.81 Å) [NaBr₄ tetrahedron, angles 89 to 119°]", "La": "6 Br (2 at 3.01 and 4 at 3.09 Å) and 2 La at 3.86 Å [LaBr₆ octahedron, angles 79 to 101°]", "Br1": "2 Na at 2.81 and 2.95 Å and 2 La at 3.09 Å", "Br2": "3 Na (1 at 2.80 and 2 at 2.94 Å) and 1 La at 3.01 Å"}, "lowest_mixture_of_other_formulas": [{"formula": "NaBr", "space_group": "Fm-3m", "share_of_atoms": 0.571, "formation_energy_eV_per_atom": -1.8, "structure_is_from": "the Materials Project"}, {"formula": "La2Br5", "space_group": "P2_1/m", "share_of_atoms": 0.333, "formation_energy_eV_per_atom": -2.213, "structure_is_from": "the Materials Project"}, {"formula": "LaBr", "space_group": "P6_3/mmc", "share_of_atoms": 0.095, "formation_energy_eV_per_atom": -1.605, "structure_is_by_analogy": true}], "energy_above_that_mixture_meV_per_atom": 102}, "notes_on_the_results": {"notes": ["Through its 6 Br, Na1 shares edges with 2 Na and 4 La, and corners with 6 Na (Na–Br–Na 112 to 136°). Through its 4 Br, Na2 shares corners with 6 Na (Na–Br–Na 112 to 136°) and 6 La. Through its 6 Br, La shares edges with 4 Na and 2 La, and corners with 6 Na.", "No lower state came from starting with parallel or opposed spins.", "It has no gap, as the valence and conduction bands overlap, by at least 0.35 eV."]}, "run_times": {"relaxation_and_ground_state": ["The learned potential PET-MAD, first guess at the structure, which DFT may not use (14 atoms): 8 s on 4 vCPUs (AMD EPYC).", "r²SCAN+rVV10 single point, 3 runs (14 atoms): from 17 s (72 k-points, light settings) to 29 s (3×3×3 k-mesh, spin-polarised) on 4 vCPUs (Intel Xeon), summing to 70 s.", "r²SCAN+rVV10 single point, 8 runs: from 7 s (14 atoms, 72 k-points, spin-polarised, light settings) to 32 s (28 atoms, 48 k-points, spin-polarised, light settings) on 16 vCPUs, summing to 2.0 min.", "r²SCAN+rVV10 relaxation, 2 runs (14 atoms, 6 steps): 21 s (5×5×5 k-mesh) and 25 s (48 k-points) on 16 vCPUs (Intel Xeon).", "r²SCAN+rVV10 single point with band energies, 2 runs (14 atoms, 5×5×5 k-mesh): 5 s (bands at 9 k-points) and 12 s (bands at 102 k-points) on 16 vCPUs.", "Together these used 55 vCPU-minutes."]}}